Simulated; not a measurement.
{"formula": "CoBr2", "space_group": "P-3m1", "property": "the elastic constants, and the bulk, shear and Young's moduli, in a hybrid", "method": {"name": "small strains in a hybrid, starting from the crystal as relaxed in r²SCAN0", "program": "dft", "run_in": "r²SCAN0", "as_run": ["The DFT code strained the relaxed crystal in r²SCAN0. Its stresses aren't corrected for its coarse k-mesh, since r²SCAN may not hold this insulator's state."], "by_quantity": ["bulk modulus: r²SCAN0, Hill's mean"], "in_general": "The crystal is strained slightly along each independent direction, in the hybrid that relaxed it and its own magnetic order. Each cell's atoms are relaxed on a coarse k-mesh, and r²SCAN's change of stress on a fine one corrects for that, except in a magnetic or correlated insulator, or where a strain nearly closes r²SCAN's gap. The moduli are Hill's means at 0 K. The DFT code relaxes the crystal and each strained cell's atoms, and gives the stresses. Our own scripts combine them and fit the constants."}, "caution": "Some of these results are doubtful; see the notes after them.", "values": {"bulk_modulus_in_GPa": 16, "shear_modulus_in_GPa": 10, "Young's_modulus_in_GPa": 24}, "structure": {"cell": {"a": 3.763, "c": 6.408}, "sites": [["Co", "1a", 0, 0, 0], ["Br", "2d", "1/3", "2/3", 0.2234]], "relaxed_in": "r²SCAN0", "starting_structure": "a calculated one from the Materials Project"}, "notes_on_the_results": {"notes": ["The DFT code strained the relaxed crystal in r²SCAN0. Its stresses aren't corrected for its coarse k-mesh, since r²SCAN may not hold this insulator's state.", "Elastic constants in GPa (atoms relaxed under strains of about 1%, x along a and y in the plane of a and b): C₁₁ = 69.0, C₁₂ = 22.4, C₁₃ = 3.4, C₃₃ = 10.9, C₄₄ = 3.0, C₁₄ = −0.6.", "A polycrystal, by Hill's mean: bulk modulus 16.4 GPa, shear modulus 9.8 GPa, Young's modulus 24.4 GPa, Poisson's ratio 0.25. The crystal is so anisotropic that the mean is only a rough guide, since Reuss's and Voigt's bounds put the bulk modulus between 9.8 and 23.0 GPa and the shear modulus between 5.6 and 13.9 GPa."]}, "run_times": {"this_calculation": ["r²SCAN0 relaxation in a fixed cell for the elastic constants, 5 runs (6 atoms, 36 k-points, spin-polarised): from 68 s (1 step) to 5.6 min (5 steps) on 16 vCPUs, summing to 18 min."]}}